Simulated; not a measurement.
{"property": "formation energy and charge levels of a defect in a 2D semiconductor or insulator", "host": "monolayer InSe (GaSe type)", "formula": "InSe", "defect": "an adatom of In", "symbol": "In_ad", "series": ["Adatoms on monolayer InSe, with what is put in changing", "Monolayers with In as an adatom, with the host changing"], "method": "Plane-wave PAW DFT in our DFT code, on a free-standing monolayer that repeats only in its plane, with no symmetry and no vibrations. r²SCAN+rVV10 made 84 rough relaxations in a cell of 36 sites at one k-point, from different sites, remade bonds, random moves and net spins, and from the lowest neutral shapes among 120 relaxations in the learned potential PET-MAD and in another. r²SCAN+rVV10 relaxed the lowest few at each charge in the main cell of 144 sites at Γ, and HSE06, which has no dispersion here, relaxed the lowest few of those, and each charge's shape at the next. r²SCAN+rVV10 also tried HSE06's lowest. rev-vdW-DF2 relaxed only r²SCAN+rVV10's lowest, or failing that HSE06's. Each of these three functionals has its own lattice, which is held. Forces were brought under 0.025 eV/Å. The charges from −2 to +2 were tried. The screened hybrid is a single point on HSE06's structure. It is r²SCAN with a share of exact exchange that follows the sheet's calculated screening, from 14% at short range to 100% at long range. Spin–orbit coupling is only in the values that name it, which are single points with any moment along the normal. Each listed charge's lowest state in the main cell was tested by our DFT code's search for lower electronic states. A charged cell is corrected to a lone defect by our own form of the dielectric-slab correction (after Komsa and others, Phys. Rev. X 4, 031044), with r²SCAN+rVV10's static polarisabilities and the far atoms' potentials.", "lab_check_and_known_error": "This kind missed its lab check for levels, sites and ionisation energies, and passed it for the type of doping. The levels were measured by tunnelling in Mo and W dichalcogenides on substrates, while these sheets are free, and are themselves uncertain by 0.1 to 0.35 eV. With spin–orbit shifts added, HSE06's one-electron levels missed 21 measured depths by 0.30 eV on average (14% of the gap, against a mark of 10%), mostly by being shallower, and ordered 87% of clearly different pairs rightly. Its charge transition levels missed 12 by 0.29 eV (15%), the screened hybrid's by 0.27 (14%), and both ordered only 55% rightly. HSE06 had the measured type of doping in 24 of 26 cases, and the site, shape or spin in 10 of 14, some of them measured on thicker crystals, and two hosts' ionisation energies missed by 3% on average. Before doubtful measurements were set aside those were 25 of 29, 10 of 15 and, for three hosts, 6%. No formation energy was checked against a measurement. In r²SCAN+rVV10, and mostly in Mo and W dichalcogenides, a cell about twice as large moved formation energies and levels by 0.02 eV on average (under 1% of the mean energy or gap), though a shallow carrier's can move by 0.2. In that functional VASP repeated 49 formation energies to 0.02 eV on average (0.7% of their mean size), and 99 levels to under 0.01 eV (0.3% of the gap). In 59 cases from across this kind, a search with three times the starts found an HSE06 state that was over 0.1 eV lower (4% of a typical gap) at 10 of 195 charges, by up to 0.85 eV, though at none in a Mo or W dichalcogenide.", "definitions": "A defect counts as named while its guests stay near their sites and no other atom leaves its own by most of a bond. Other defects of the same atoms, such as swaps, weren't searched in full. Charge transition levels are thermodynamic, between the lowest shapes and spins found at each charge, and include the weakly screened energy of charging a sheet in vacuum. Of the band gaps, only the screened hybrid's and G₀W₀'s have that energy too, so a level just beyond another method's edge (a negative depth) can be inside a free sheet's gap. The screened hybrid's depths can be a few tenths of an eV too large, as its gap is mostly wider than G₀W₀'s and lacks spin–orbit coupling. A substrate or a dielectric would narrow the gap, and make donors and acceptors shallower. A carrier spreads over the cell if its mean weight on the outer half of the atoms is over 60% of that on all. A charge that is only such a carrier isn't counted, and a method that doesn't hold a charge has no value for its levels. A defect that is positive at mid-gap acts as a donor, and one that is negative as an acceptor, while a neutral one may still be a deep trap. There two charges are given where a level lies within 0.1 eV, and a neutral defect's spread carrier counts as given up. The screening length is 2π times the in-plane polarisability. One-electron levels are Kohn–Sham eigenvalues above that method's valence band, aligned by the far atoms with no charge correction. They're among the ten bands on either side of the last filled one, less those that spread over the cell. Without spin or spin–orbit coupling each holds two electrons. HSE06's solid reservoirs have r²SCAN+rVV10's cells, which are scaled to its own minimum unless they hold layers, chains or molecules. In a limit that is rich in one of the host's elements, the monolayer sets the other's, and no further compound is considered. A method in which the monolayer is unstable against its elements has no such limits. Heights count from the bent sheet, and nearest atoms are in Å from the defect's middle, with z along the normal. Moments are Hirshfeld's. A small v is a vacancy.", "notes": ["At the charge +2, r²SCAN+rVV10 didn't hold a further hole at the defect.", "In r²SCAN+rVV10 the level to the charge -2 lies well inside the conduction band, and isn't listed."], "host_values": {"lattice_constants_Å": {"HSE06": [4.039], "r²SCAN+rVV10": [4.007], "rev-vdW-DF2": [4.049]}, "bonds_in_HSE06_Å": {"In–Se": [2.65], "In–In": [2.8]}, "band_gap_eV": {"HSE06": 2.27, "screened hybrid": 3.18, "r²SCAN+rVV10": 2.07, "rev-vdW-DF2": 1.46, "r²SCAN+rVV10 with spin–orbit coupling": 2.05, "G₀W₀ from r²SCAN, on HSE06's structure": 3.02}, "valence_band_from_the_vacuum_eV": {"HSE06": -6.43, "screened hybrid": -6.95, "r²SCAN+rVV10": -6.27, "rev-vdW-DF2": -6.16, "r²SCAN+rVV10 with spin–orbit coupling": -6.24}, "static_screening_length_in_r²SCAN+rVV10_Å": 40.1, "carriers_trapped_by_the_perfect_sheet": {"about": "In the same cells and methods, the sheet with no defect was searched for a pair of holes or of electrons that traps itself, from joined atoms and broken bonds, and in HSE06 for a single carrier, from a few distortions. A positive depth means that they are lower trapped than in the band, and a negative one that the state is metastable. No barrier to trapping was calculated, and none of this was checked against a measurement.", "states": [{"carriers": "a hole", "structure_in_HSE06": "No bond is made or broken. The largest moment is 0.09 μB, on Se.", "transition": "(+1/0)", "above_the_valence_band_eV": {"HSE06": -0.24, "screened hybrid": 0.2}}, {"carriers": "two holes", "structure_in_HSE06": "One In lies 1.09 Å outwards from a site of In, with 3 Se at 2.52 Å. One In lies 1.09 Å outwards from a site of In, with 3 Se at 2.52 Å. Those two sites are 2.80 Å apart, one above the other.", "transition": "(+2/0)", "above_the_valence_band_eV": {"HSE06": -0.41, "screened hybrid": -0.05, "r²SCAN+rVV10": -0.74}}]}, "formation_energy_eV_per_formula_unit": {"HSE06": -1.29, "r²SCAN+rVV10": -1.2, "rev-vdW-DF2": -0.89}}, "formation_energy_when_neutral_eV": {"caution": "Some of these results are doubtful; see the notes after them.", "from solid In (I4/mmm)": {"HSE06": 1.2, "r²SCAN+rVV10": 1.32, "rev-vdW-DF2": 0.7}, "In-rich": {"HSE06": 1.2, "r²SCAN+rVV10": 1.32, "rev-vdW-DF2": 0.7}, "Se-rich": {"HSE06": 2.49, "r²SCAN+rVV10": 2.52, "rev-vdW-DF2": 1.58}, "notes_on_the_results": {"caution": ["A carrier spreads over the cell, so this value depends on the cell's size. In r²SCAN+rVV10 it moves by +0.33 eV from Γ to the zone's boundary."]}}, "energy_released_as_the_free_neutral_atom_joins_the_sheet_eV": {"HSE06": 1.11, "r²SCAN+rVV10": 1.33, "rev-vdW-DF2": 1.73}, "charge_with_the_Fermi_level_at_mid_gap": {"HSE06": "+1", "screened hybrid": "+1", "r²SCAN+rVV10": "+1", "rev-vdW-DF2": "+1"}, "charges_stable_within_the_gap": {"HSE06": [1, 0], "screened hybrid": [1, 0, -1]}, "charge_transition_levels": [{"transition": "(+1/0)", "caution": "Some of these results are doubtful; see the notes after them.", "from_the_vacuum_eV": {"HSE06": -4.54, "screened hybrid": -4.51, "r²SCAN+rVV10": -4.55, "rev-vdW-DF2": -5.03, "r²SCAN+rVV10 with spin–orbit coupling": -4.55}, "above_the_valence_band_eV": {"HSE06": 1.9, "screened hybrid": 2.44, "r²SCAN+rVV10": 1.71, "rev-vdW-DF2": 1.12, "r²SCAN+rVV10 with spin–orbit coupling": 1.69}, "below_the_conduction_band_eV": {"HSE06": 0.37, "screened hybrid": 0.74, "r²SCAN+rVV10": 0.36, "rev-vdW-DF2": 0.34, "r²SCAN+rVV10 with spin–orbit coupling": 0.35}, "notes_on_the_results": {"caution": ["A carrier spreads over the cell, so this is a shallow, band-like level whose depth is mostly set by the cell's size, above all in the screened hybrid. In r²SCAN+rVV10 it moves by +0.33 eV from Γ to the zone's boundary."]}}, {"transition": "(0/-1)", "caution": "Some of these results are doubtful; see the notes after them.", "from_the_vacuum_eV": {"HSE06": -3.93, "screened hybrid": -4.08, "r²SCAN+rVV10": -4.02, "rev-vdW-DF2": -3.91, "r²SCAN+rVV10 with spin–orbit coupling": -4.03}, "above_the_valence_band_eV": {"HSE06": 2.5, "screened hybrid": 2.86, "r²SCAN+rVV10": 2.25, "rev-vdW-DF2": 2.25, "r²SCAN+rVV10 with spin–orbit coupling": 2.21}, "below_the_conduction_band_eV": {"HSE06": -0.23, "screened hybrid": 0.32, "r²SCAN+rVV10": -0.18, "rev-vdW-DF2": -0.79, "r²SCAN+rVV10 with spin–orbit coupling": -0.17}, "notes_on_the_results": {"caution": ["A carrier spreads over the cell at one of the two charges, so this value depends on the cell's size. In r²SCAN+rVV10 it moves by -0.31 eV from Γ to the zone's boundary."]}}], "agreement_of_the_methods": "HSE06, r²SCAN+rVV10 and rev-vdW-DF2 agree on the sign of the formation energy from the elements, and span 0.62 eV, or 47% of the largest. HSE06, screened hybrid, r²SCAN+rVV10 and rev-vdW-DF2 agree on its charge at mid-gap. From the vacuum, the 4 functionals' (+1/0) levels span 0.52 eV, or 23% of HSE06's gap. From the vacuum, the 4 functionals' (0/-1) levels span 0.17 eV, or 7% of HSE06's gap.", "states": [{"charge": 1, "method": "HSE06", "net_spin_μB": 0, "structure": "One In lies 2.20 Å beyond the sheet's outer plane of atoms, in line with a site of In along the normal, with 3 Se at 3.18 Å and 1 In at 3.63 Å.", "Bader_charges_e": ["In +0.72"], "one_electron_levels_in_the_gap_eV": {"HSE06": [], "r²SCAN+rVV10 with spin–orbit coupling": []}, "charge_correction_eV": 0.78, "nearest_atoms": ["In 0.00 0.00 4.76", "Se 1.96 -1.14 2.53", "Se 0.00 2.27 2.53", "Se -1.97 -1.14 2.53", "In 0.00 0.00 1.13"], "next_states_found": [{"higher_by_eV": {"HSE06": 0.01}, "net_spin_μB": 0, "structure": "One In lies 2.14 Å beyond the sheet's outer plane of atoms, in a hollow, with 3 Se at 3.16 Å."}]}, {"charge": 0, "method": "HSE06", "net_spin_μB": 1, "structure": "One In lies 2.14 Å beyond the sheet's outer plane of atoms, in line with a site of In along the normal, with 3 Se at 3.14 Å and 1 In at 3.59 Å.", "Bader_charges_e": ["In +0.69"], "electrons_spread_over_the_cell": 1, "one_electron_levels_in_the_gap_eV": {"HSE06": [], "r²SCAN+rVV10 with spin–orbit coupling": []}, "nearest_atoms": ["In 0.00 0.00 4.69", "Se 1.96 -1.13 2.51", "Se -1.96 -1.13 2.51", "Se 0.00 2.27 2.52", "In 0.00 0.01 1.10"], "next_states_found": [{"higher_by_eV": {"HSE06": 0.01}, "net_spin_μB": 1, "structure": "One In lies 2.08 Å beyond the sheet's outer plane of atoms, in a hollow, with 3 Se at 3.12 Å."}]}, {"charge": -1, "method": "HSE06", "net_spin_μB": 0, "structure": "One In lies 2.21 Å beyond the sheet's outer plane of atoms, bridging two atoms, with 2 Se at 2.86 and 3.00 Å. Of the host's atoms, these have drawn together: In–In from 4.04 to 2.91 Å. Of the host's atoms, these have drawn apart: In–Se from 2.65 to 3.23 Å and In–Se from 2.65 to 3.65 Å.", "Bader_charges_e": ["In +0.57"], "one_electron_levels_in_the_gap_eV": {"HSE06": ["0.09: filled, 65% on Se, 35% on In", "0.30: filled, 57% on Se, 43% on In", "1.28: filled, 61% on In, 39% on Se"], "r²SCAN+rVV10 with spin–orbit coupling": ["0.09 (×2): filled", "0.33 (×2): filled", "1.25 (×2): filled"]}, "charge_correction_eV": 0.65, "nearest_atoms": ["In 0.00 0.00 4.93", "Se -2.32 0.93 3.53", "Se 1.15 1.40 2.54", "Se -0.66 -2.25 2.67", "In 1.30 -0.94 1.40"]}], "lowest_neutral_shapes_of_the_search": [{"method": "r²SCAN+rVV10, roughly, in the small cell", "above_the_lowest_eV": 0.0, "net_spin_μB": 1, "structure": "One In lies 2.10 Å beyond the sheet's outer plane of atoms, in a hollow, with 3 Se at 3.03 and 3.08 (×2) Å."}, {"method": "r²SCAN+rVV10, roughly, in the small cell", "above_the_lowest_eV": 0.09, "net_spin_μB": 1, "structure": "One In lies 2.16 Å beyond the sheet's outer plane of atoms, in line with a site of In along the normal, with 3 Se at 3.05 (×2) and 3.18 Å and 1 In at 3.55 Å."}], "run_times": ["r²SCAN+rVV10 single point in our DFT code (36 atoms): 12 s on 4 vCPUs (AMD EPYC).", "r²SCAN+rVV10 rough relaxations of the search, up to eight in turn, in our DFT code, 16 runs (37 atoms): 64 to 8,394 s each on 4 vCPUs (AMD EPYC, Intel Xeon).", "relaxations with a learned potential, and not DFT (37 atoms): 10 s on one shared H100.", "relaxations with the learned potential PET-MAD, and not DFT (37 atoms): 59 s on 16 vCPUs (Intel Xeon).", "r²SCAN+rVV10 single point in our DFT code, 5 runs (144 to 145 atoms): 79 to 154 s each on 16 vCPUs (AMD EPYC).", "r²SCAN+rVV10 relaxation in our DFT code, 12 runs (145 atoms): 133 to 2,441 s each on 16 vCPUs (AMD EPYC, Intel Xeon).", "HSE06 single point in our DFT code (144 atoms): 15 s on one H200.", "HSE06 relaxation in our DFT code, 5 runs (145 atoms): 15 to 35 s each on one H100.", "HSE06 relaxation in our DFT code, 5 runs (145 atoms): 16 to 36 s each on one H200.", "HSE06 search for a lower electronic state in our DFT code, 2 runs (145 atoms): 50 to 56 s each on one H100.", "HSE06 search for a lower electronic state in our DFT code, in which at least one calculation stopped for want of memory, 2 runs (145 atoms): 672 to 2,008 s each on 16 vCPUs (AMD EPYC, Intel Xeon).", "HSE06 search for a lower electronic state in our DFT code, 2 runs (145 atoms): 893 to 4,325 s each on 60 vCPUs (Intel Xeon).", "r²SCAN+rVV10 search for a lower electronic state in our DFT code, 5 runs (145 atoms): 250 to 593 s each on 16 vCPUs (AMD EPYC, Intel Xeon).", "screened hybrid single point in our DFT code (144 atoms): 53 s on one H200.", "screened hybrid single point with a search for a lower electronic state in our DFT code, 3 runs (145 atoms): 69 to 155 s each on one H200.", "rev-vdW-DF2 single point in our DFT code (144 atoms): 48 s on 16 vCPUs (AMD EPYC).", "rev-vdW-DF2 relaxation with a search for a lower electronic state in our DFT code, 3 runs (145 atoms): 114 to 367 s each on 16 vCPUs (AMD EPYC).", "r²SCAN+rVV10 spin–orbit single point in our DFT code (144 atoms): 18 s on one H200.", "r²SCAN+rVV10 spin–orbit single point with a search for a lower electronic state in our DFT code, 3 runs (145 atoms): 18 to 56 s each on one H100.", "HSE06 search for a lower electronic state in our DFT code (145 atoms): 62 s on one H200."]}